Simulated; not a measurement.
{"formula": "RbLiBi2Mo4O16", "space_group": "C2/c", "property": "Bader charges", "method": {"name": "r²SCAN, with Bader's analysis of the density", "program": "our DFT code", "known_error": "In our tests on over 100 crystals, our DFT code's and VASP's mean charges of an element differed by 0.01 e in the median, and by about 0.3 e at most, in perchlorates, where our DFT code's match a calculation with all the electrons."}, "notes": ["Sites are numbered by element in the order of the structure's list, and are given only where an element's atoms differ by 0.05 e or more.", "A Bader charge is not an oxidation state: in a salt it's usually smaller, and in an alloy it also counts how the atoms share the space.", "Our own script averages the atoms' charges, and gives any maximum of the density on a bond between two like atoms of a non-metal or metalloid to those atoms.", "The values leave out spin–orbit coupling.", "The remaining notes are on the crystal's structure and ground state.", "With spin–orbit coupling a gap in r²SCAN is usually too narrow, so it needn't be nearer the real one than the gap without."], "caution": "The crystal's structure or ground state is in some doubt; see the notes after the results.", "values": {"mean_charges_e": {"Rb": 0.91, "Li": 0.92, "Bi": 2.13, "Mo": 2.74, "O": -1.07}, "charges_of_unlike_sites_e": {"O1": -1.0, "O2": -0.99, "O3": -1.13, "O4": -1.14, "O5": -1.03, "O6": -1.05, "O7": -1.1, "O8": -1.09}, "mean_basin_volumes_Å3": {"Rb": 24.4, "Li": 3.4, "Bi": 16.6, "Mo": 9.9, "O": 14.7}}, "structure": {"cell": {"a": 5.302, "b": 12.994, "c": 19.631, "beta": 93.2}, "sites": [["Rb", "4e", 0, 0.0327, 0.25], ["Li", "4e", 0, 0.315, 0.25], ["Bi", "8f", 0.0026, 0.1468, 0.0374], ["Mo", "8f", 0.0114, 0.255, 0.6496], ["Mo", "8f", 0.0227, 0.4384, 0.0927], ["O", "8f", 0.1006, 0.4075, 0.33], ["O", "8f", 0.1244, 0.1391, 0.8294], ["O", "8f", 0.1526, 0.3325, 0.0441], ["O", "8f", 0.1758, 0.2424, 0.5706], ["O", "8f", 0.2287, 0.2891, 0.7153], ["O", "8f", 0.2339, 0.4563, 0.6038], ["O", "8f", 0.2453, 0.4822, 0.4601], ["O", "8f", 0.2441, 0.3459, 0.8654]], "relaxed_in": "r²SCAN", "starting_structure": "a measured one from the Crystallography Open Database"}, "ground_state": {"method": "r²SCAN", "program": "our DFT code", "energy_above_hull_meV_per_atom": 0, "magnetic_order": "none"}, "notes_on_the_results": {"notes": ["The remaining notes are on the crystal's structure and ground state.", "The ground state's band edges weren't searched for again with spin–orbit coupling, so its gap with that may be too wide.", "Without spin–orbit coupling, a wide gap in r²SCAN of an oxide of Bi is typically within about 10% of the measured edge of absorption."]}, "run_times": {"this_property": ["Our DFT code, r²SCAN single point with Bader charges (48 atoms, 75 k-points): 39 s on 16 vCPUs (AMD EPYC)."]}}